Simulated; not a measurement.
{"material": "amorphous Sn₀.₈Ga₀.₂O₁.₉ on GaN", "family": "amorphous insulators on GaN and silicon carbide", "design": {"channel": "GaN", "host": "Sn", "guest": "Ga", "share": 0.2, "nitrogen": 0}, "what": "one periodic stack of amorphous Sn₀.₈Ga₀.₂O₁.₉ and GaN(0001), with two interfaces", "formula": "Ga128Sn32H18N120O85", "method": "Quenched from the melt with the learned potential PET-MAD, and partly relaxed in r²SCAN with the channel's inner planes held. The barriers use this stack's line-up, HSE06 edges for the channel, and dielectric-dependent PBE0 edges for the vibrating glass. The channel is two mirrored halves, whose backs are capped with hydrogen and face each other across a gap.", "check_against_measurements": {"summary": "Barriers for holes were compared with 18 photoemission values from three groups, mostly of simple oxides on GaN. A change of insulator within one group's values was 0.63 eV off, against 1.03 eV for predicting no change, but among the metal oxides alone it was hardly better than predicting no change. Barriers for electrons failed the same check (1.6 eV off, no better than no change), and oxynitrides, the interface's own dipole and the other properties are unchecked.", "properties": {"barrier for holes": {"bar": "missed, with an error in a change of 0.63 eV, where 0.5 was allowed and predicting no change gives 1.03", "least_change_taken_as_resolved": "0.65 eV"}}, "failed": {"barrier for electrons": "an error in a change of 1.63 eV, against a bar of 0.50 and 1.60 for predicting no change"}}, "caveats": ["The hybrid's gaps of these glasses can miss those of real films by about 2 eV either way. Silica's is 9.9 eV against a measured 8.9 (Afanas'ev and Stesmans, 2000), and MgO's barriers on GaN are 2.3 eV for holes and 0.1 for electrons, against a measured 1.2 and 2.8 (Supardan and colleagues, 2019)."], "caution": "Some of these results are doubtful; see the notes after them.", "quench_ps": 13.8, "barriers_ev": {"electrons": -1.82, "holes": 1.728}, "r2scan_gap_at_one_k_point_ev": 1.061, "largest_force_left_ev_angstrom": 0.055, "structure_from_learned_potential": {"lattice_angstrom": [[9.567, 5.524, 0.0], [-9.567, 5.524, 0.0], [0.0, 0.0, 46.507]], "sites_fractional": [["Ga", 0.0008, 0.4984, 0.6036], ["Ga", 0.161, 0.8273, 0.6055], ["Ga", 0.9928, 0.993, 0.6004], ["Ga", 0.1579, 0.3227, 0.6043], ["Ga", 0.3299, 0.6619, 0.6024], ["Ga", 0.3273, 0.1618, 0.6041], ["Ga", 0.5001, 0.501, 0.6049], ["Ga", 0.664, 0.8308, 0.6047], ["Ga", 0.496, 0.996, 0.6036], ["Ga", 0.6608, 0.3306, 0.6038], ["Ga", 0.8352, 0.6655, 0.6052], ["Ga", 0.8264, 0.1655, 0.6004], ["N", 0.1652, 0.664, 0.5891], ["N", 0.3281, 0.9944, 0.5903], ["N", 0.1628, 0.1615, 0.589], ["N", 0.3285, 0.492, 0.5908], ["N", 0.4974, 0.8298, 0.5896], ["N", 0.4942, 0.3323, 0.59], ["N", 0.668, 0.667, 0.5904], ["N", 0.8248, 0.9972, 0.5886], ["N", 0.6582, 0.1649, 0.5884], ["N", 0.8313, 0.4953, 0.5904], ["N", 0.9979, 0.8267, 0.5888], ["N", 0.9973, 0.3307, 0.5889], ["Ga", 0.1664, 0.6668, 0.5477], ["Ga", 0.3322, 0.9988, 0.5484], ["Ga", 0.1669, 0.1666, 0.5475], ["Ga", 0.3329, 0.4985, 0.5483], ["Ga", 0.5002, 0.8333, 0.5478], ["Ga", 0.4991, 0.3334, 0.5481], ["Ga", 0.6674, 0.6671, 0.5484], ["Ga", 0.8315, 0.9991, 0.5471], ["Ga", 0.6649, 0.1667, 0.5472], ["Ga", 0.8332, 0.4994, 0.5483], ["Ga", 1.0, 0.8313, 0.5476], ["Ga", 0.0004, 0.3337, 0.5474], ["N", 0.0, 0.5, 0.5337], ["N", 0.1667, 0.8333, 0.5337], ["N", 0.0, 0.0, 0.5337], ["N", 0.1667, 0.3333, 0.5337], ["N", 0.3333, 0.6667, 0.5337], ["N", 0.3333, 0.1667, 0.5337], ["N", 0.5, 0.5, 0.5337], ["N", 0.6667, 0.8333, 0.5337], ["N", 0.5, 0.0, 0.5337], ["N", 0.6667, 0.3333, 0.5337], ["N", 0.8333, 0.6667, 0.5337], ["N", 0.8333, 0.1667, 0.5337], ["Ga", 0.0, 0.5, 0.4916], ["Ga", 0.1667, 0.8333, 0.4916], ["Ga", 0.0, 0.0, 0.4916], ["Ga", 0.1667, 0.3333, 0.4916], ["Ga", 0.3333, 0.6667, 0.4916], ["Ga", 0.3333, 0.1667, 0.4916], ["Ga", 0.5, 0.5, 0.4916], ["Ga", 0.6667, 0.8333, 0.4916], ["Ga", 0.5, 0.0, 0.4916], ["Ga", 0.6667, 0.3333, 0.4916], ["Ga", 0.8333, 0.6667, 0.4916], ["Ga", 0.8333, 0.1667, 0.4916], ["N", 0.1667, 0.6667, 0.4778], ["N", 0.3333, 1.0, 0.4778], ["N", 0.1667, 0.1667, 0.4778], ["N", 0.3333, 0.5, 0.4778], ["N", 0.5, 0.8333, 0.4778], ["N", 0.5, 0.3333, 0.4778], ["N", 0.6667, 0.6667, 0.4778], ["N", 0.8333, 1.0, 0.4778], ["N", 0.6667, 0.1667, 0.4778], ["N", 0.8333, 0.5, 0.4778], ["N", 0.0, 0.8333, 0.4778], ["N", 1.0, 0.3333, 0.4778], ["Ga", 0.1667, 0.6667, 0.4358], ["Ga", 0.3333, 1.0, 0.4358], ["Ga", 0.1667, 0.1667, 0.4358], ["Ga", 0.3333, 0.5, 0.4358], ["Ga", 0.5, 0.8333, 0.4358], ["Ga", 0.5, 0.3333, 0.4358], ["Ga", 0.6667, 0.6667, 0.4358], ["Ga", 0.8333, 1.0, 0.4358], ["Ga", 0.6667, 0.1667, 0.4358], ["Ga", 0.8333, 0.5, 0.4358], ["Ga", 0.0, 0.8333, 0.4358], ["Ga", 1.0, 0.3333, 0.4358], ["N", 0.0, 0.5, 0.422], ["N", 0.1667, 0.8333, 0.422], ["N", 0.0, 0.0, 0.422], ["N", 0.1667, 0.3333, 0.422], ["N", 0.3333, 0.6667, 0.422], ["N", 0.3333, 0.1667, 0.422], ["N", 0.5, 0.5, 0.422], ["N", 0.6667, 0.8333, 0.422], ["N", 0.5, 0.0, 0.422], ["N", 0.6667, 0.3333, 0.422], ["N", 0.8333, 0.6667, 0.422], ["N", 0.8333, 0.1667, 0.422], ["Ga", 0.0, 0.5, 0.3799], ["Ga", 0.1667, 0.8333, 0.3799], ["Ga", 0.0, 0.0, 0.3799], ["Ga", 0.1667, 0.3333, 0.3799], ["Ga", 0.3333, 0.6667, 0.3799], ["Ga", 0.3333, 0.1667, 0.3799], ["Ga", 0.5, 0.5, 0.3799], ["Ga", 0.6667, 0.8333, 0.3799], ["Ga", 0.5, 0.0, 0.3799], ["Ga", 0.6667, 0.3333, 0.3799], ["Ga", 0.8333, 0.6667, 0.3799], ["Ga", 0.8333, 0.1667, 0.3799], ["N", 0.1667, 0.6667, 0.3662], ["N", 0.3333, 1.0, 0.3662], ["N", 0.1667, 0.1667, 0.3662], ["N", 0.3333, 0.5, 0.3662], ["N", 0.5, 0.8333, 0.3662], ["N", 0.5, 0.3333, 0.3662], ["N", 0.6667, 0.6667, 0.3662], ["N", 0.8333, 1.0, 0.3662], ["N", 0.6667, 0.1667, 0.3662], ["N", 0.8333, 0.5, 0.3662], ["N", 0.0, 0.8333, 0.3662], ["N", 1.0, 0.3333, 0.3662], ["H", 0.3333, 1.0, 0.3442], ["H", 0.1667, 0.1667, 0.3442], ["H", 0.3333, 0.5, 0.3442], ["H", 0.5, 0.8333, 0.3442], ["H", 0.6667, 0.6667, 0.3442], ["H", 0.6667, 0.1667, 0.3442], ["H", 0.8333, 0.5, 0.3442], ["H", 0.0, 0.8333, 0.3442], ["H", 1.0, 0.3333, 0.3442], ["Ga", 0.001, 0.4999, 0.9987], ["Ga", 0.168, 0.8328, 0.0007], ["Ga", 0.0056, 0.0053, 0.9981], ["Ga", 0.1687, 0.3328, 0.0009], ["Ga", 0.3308, 0.665, 0.0016], ["Ga", 0.3353, 0.1655, 0.0002], ["Ga", 0.4999, 0.4981, 0.9994], ["Ga", 0.6654, 0.8329, 0.998], ["Ga", 0.5048, 0.9997, 0.0011], ["Ga", 0.6695, 0.3346, 0.0007], ["Ga", 0.8359, 0.67, 0.0003], ["Ga", 0.8349, 0.168, 0.999], ["N", 0.1637, 0.6658, 0.0145], ["N", 0.3367, 0.9992, 0.0141], ["N", 0.1696, 0.1649, 0.0143], ["N", 0.3355, 0.5003, 0.0145], ["N", 0.5013, 0.8329, 0.0145], ["N", 0.5015, 0.3317, 0.0141], ["N", 0.6679, 0.6678, 0.0132], ["N", 0.8354, 0.9994, 0.0123], ["N", 0.6691, 0.1684, 0.0142], ["N", 0.8339, 0.5018, 0.0139], ["N", 0.0022, 0.8377, 0.0136], ["N", 0.001, 0.3333, 0.0137], ["Ga", 0.1658, 0.6662, 0.0558], ["Ga", 0.3339, 0.0, 0.0557], ["Ga", 0.1667, 0.1658, 0.0557], ["Ga", 0.334, 0.4999, 0.0558], ["Ga", 0.5007, 0.8332, 0.0558], ["Ga", 0.5002, 0.3333, 0.0556], ["Ga", 0.6668, 0.667, 0.055], ["Ga", 0.8337, 0.9996, 0.0546], ["Ga", 0.6674, 0.1671, 0.0558], ["Ga", 0.8338, 0.5005, 0.0555], ["Ga", 0.0003, 0.8345, 0.0553], ["Ga", 0.0, 0.3335, 0.0553], ["N", 0.0, 0.5, 0.0696], ["N", 0.1667, 0.8333, 0.0696], ["N", 0.0, 0.0, 0.0696], ["N", 0.1667, 0.3333, 0.0696], ["N", 0.3333, 0.6667, 0.0696], ["N", 0.3333, 0.1667, 0.0696], ["N", 0.5, 0.5, 0.0696], ["N", 0.6667, 0.8333, 0.0696], ["N", 0.5, 0.0, 0.0696], ["N", 0.6667, 0.3333, 0.0696], ["N", 0.8333, 0.6667, 0.0696], ["N", 0.8333, 0.1667, 0.0696], ["Ga", 0.0, 0.5, 0.1117], ["Ga", 0.1667, 0.8333, 0.1117], ["Ga", 0.0, 0.0, 0.1117], ["Ga", 0.1667, 0.3333, 0.1117], ["Ga", 0.3333, 0.6667, 0.1117], ["Ga", 0.3333, 0.1667, 0.1117], ["Ga", 0.5, 0.5, 0.1117], ["Ga", 0.6667, 0.8333, 0.1117], ["Ga", 0.5, 0.0, 0.1117], ["Ga", 0.6667, 0.3333, 0.1117], ["Ga", 0.8333, 0.6667, 0.1117], ["Ga", 0.8333, 0.1667, 0.1117], ["N", 0.1667, 0.6667, 0.1255], ["N", 0.3333, 1.0, 0.1255], ["N", 0.1667, 0.1667, 0.1255], ["N", 0.3333, 0.5, 0.1255], ["N", 0.5, 0.8333, 0.1255], ["N", 0.5, 0.3333, 0.1255], ["N", 0.6667, 0.6667, 0.1255], ["N", 0.8333, 1.0, 0.1255], ["N", 0.6667, 0.1667, 0.1255], ["N", 0.8333, 0.5, 0.1255], ["N", 0.0, 0.8333, 0.1255], ["N", 1.0, 0.3333, 0.1255], ["Ga", 0.1667, 0.6667, 0.1675], ["Ga", 0.3333, 1.0, 0.1675], ["Ga", 0.1667, 0.1667, 0.1675], ["Ga", 0.3333, 0.5, 0.1675], ["Ga", 0.5, 0.8333, 0.1675], ["Ga", 0.5, 0.3333, 0.1675], ["Ga", 0.6667, 0.6667, 0.1675], ["Ga", 0.8333, 1.0, 0.1675], ["Ga", 0.6667, 0.1667, 0.1675], ["Ga", 0.8333, 0.5, 0.1675], ["Ga", 0.0, 0.8333, 0.1675], ["Ga", 1.0, 0.3333, 0.1675], ["N", 0.0, 0.5, 0.1813], ["N", 0.1667, 0.8333, 0.1813], ["N", 0.0, 0.0, 0.1813], ["N", 0.1667, 0.3333, 0.1813], ["N", 0.3333, 0.6667, 0.1813], ["N", 0.3333, 0.1667, 0.1813], ["N", 0.5, 0.5, 0.1813], ["N", 0.6667, 0.8333, 0.1813], ["N", 0.5, 0.0, 0.1813], ["N", 0.6667, 0.3333, 0.1813], ["N", 0.8333, 0.6667, 0.1813], ["N", 0.8333, 0.1667, 0.1813], ["Ga", 0.0, 0.5, 0.2234], ["Ga", 0.1667, 0.8333, 0.2234], ["Ga", 0.0, 0.0, 0.2234], ["Ga", 0.1667, 0.3333, 0.2234], ["Ga", 0.3333, 0.6667, 0.2234], ["Ga", 0.3333, 0.1667, 0.2234], ["Ga", 0.5, 0.5, 0.2234], ["Ga", 0.6667, 0.8333, 0.2234], ["Ga", 0.5, 0.0, 0.2234], ["Ga", 0.6667, 0.3333, 0.2234], ["Ga", 0.8333, 0.6667, 0.2234], ["Ga", 0.8333, 0.1667, 0.2234], ["N", 0.1667, 0.6667, 0.2371], ["N", 0.3333, 1.0, 0.2371], ["N", 0.1667, 0.1667, 0.2371], ["N", 0.3333, 0.5, 0.2371], ["N", 0.5, 0.8333, 0.2371], ["N", 0.5, 0.3333, 0.2371], ["N", 0.6667, 0.6667, 0.2371], ["N", 0.8333, 1.0, 0.2371], ["N", 0.6667, 0.1667, 0.2371], ["N", 0.8333, 0.5, 0.2371], ["N", 0.0, 0.8333, 0.2371], ["N", 1.0, 0.3333, 0.2371], ["H", 0.3333, 1.0, 0.2591], ["H", 0.1667, 0.1667, 0.2591], ["H", 0.3333, 0.5, 0.2591], ["H", 0.5, 0.8333, 0.2591], ["H", 0.6667, 0.6667, 0.2591], ["H", 0.6667, 0.1667, 0.2591], ["H", 0.8333, 0.5, 0.2591], ["H", 0.0, 0.8333, 0.2591], ["H", 1.0, 0.3333, 0.2591], ["Sn", 0.649, 0.4959, 0.669], ["O", 0.86, 0.3257, 0.7456], ["O", 0.4749, 0.545, 0.7543], ["O", 0.196, 0.4301, 0.9105], ["Sn", 0.471, 0.1496, 0.6656], ["O", 0.5671, 0.9228, 0.843], ["O", 0.0446, 0.8353, 0.8587], ["O", 0.8225, 0.1566, 0.9603], ["O", 0.6791, 0.4949, 0.9155], ["O", 0.4939, 0.6297, 0.9072], ["O", 0.3563, 0.9414, 0.8635], ["Ga", 0.18, 0.0055, 0.7156], ["O", 0.2354, 0.3568, 0.8589], ["O", 0.5221, 0.1659, 0.9172], ["Sn", 0.1361, 0.2204, 0.9289], ["O", 0.6745, 0.0252, 0.902], ["Ga", 0.9488, 0.7219, 0.6771], ["O", 0.1069, 0.2674, 0.6427], ["Sn", 0.4679, 0.6832, 0.6723], ["O", 0.518, 0.0042, 0.9607], ["O", 0.5096, 0.0095, 0.6433], ["O", 0.0559, 0.0432, 0.9012], ["O", 0.1263, 0.2112, 0.8043], ["Ga", 0.6292, 0.4639, 0.8377], ["O", 0.2664, 0.5503, 0.8118], ["Sn", 0.4682, 0.7345, 0.9386], ["O", 0.9388, 0.054, 0.8518], ["O", 0.0585, 0.6498, 0.6944], ["O", 0.125, 0.5917, 0.8693], ["O", 0.6794, 0.3384, 0.9594], ["Sn", 0.1759, 0.7865, 0.7768], ["O", 0.8986, 0.1105, 0.6823], ["Sn", 0.1594, 0.0847, 0.7773], ["O", 0.5558, 0.3181, 0.6965], ["Sn", 0.4888, 0.3819, 0.7684], ["Sn", 0.3637, 0.6109, 0.7748], ["O", 0.3131, 0.7151, 0.6939], ["O", 0.5721, 0.8645, 0.6973], ["O", 0.7879, 0.7683, 0.8105], ["Sn", 0.2699, 0.3797, 0.7168], ["O", 0.0778, 0.8849, 0.7952], ["O", 0.9506, 0.9526, 0.6376], ["O", 0.1223, 0.4095, 0.6946], ["Sn", 0.4132, 0.0809, 0.8291], ["O", 0.5984, 0.1533, 0.8083], ["O", 0.3578, 0.1883, 0.7944], ["Sn", 0.8476, 0.4309, 0.7793], ["O", 0.829, 0.8193, 0.9141], ["O", 0.779, 0.5118, 0.8082], ["O", 0.2399, 0.9132, 0.7422], ["Sn", 0.9681, 0.3117, 0.6647], ["O", 0.3919, 0.8347, 0.9111], ["Ga", 0.0866, 0.0203, 0.8632], ["O", 0.3098, 0.6697, 0.9632], ["O", 0.9804, 0.3425, 0.851], ["Sn", 0.1685, 0.7826, 0.8826], ["O", 0.6449, 0.8238, 0.959], ["Sn", 0.9479, 0.1973, 0.8204], ["Sn", 0.6913, 0.0135, 0.6672], ["Sn", 0.6874, 0.8553, 0.8258], ["O", 0.0008, 0.6858, 0.912], ["O", 0.6199, 0.1216, 0.6904], ["O", 0.954, 0.1951, 0.9093], ["O", 0.036, 0.4924, 0.6426], ["Sn", 0.3572, 0.9924, 0.9385], ["O", 0.7791, 0.0404, 0.8024], ["Sn", 0.5564, 0.9842, 0.786], ["O", 0.2059, 0.9417, 0.9094], ["O", 0.2396, 0.0992, 0.8418], ["O", 0.1341, 0.7868, 0.6438], ["O", 0.1981, 0.4756, 0.7456], ["Sn", 0.8554, 0.5199, 0.9369], ["O", 0.5457, 0.7964, 0.7916], ["Sn", 0.4051, 0.893, 0.7186], ["O", 0.3242, 0.6551, 0.6422], ["Sn", 0.6984, 0.1739, 0.9338], ["O", 0.3445, 0.0152, 0.6961], ["O", 0.7867, 0.5998, 0.8582], ["O", 0.6377, 0.8343, 0.6448], ["O", 0.5594, 0.044, 0.745], ["O", 0.3612, 0.161, 0.9604], ["O", 0.8722, 0.686, 0.9608], ["Ga", 0.5088, 0.9281, 0.8788], ["O", 0.3087, 0.2688, 0.7476], ["Ga", 0.1016, 0.5164, 0.8282], ["O", 0.1785, 0.8629, 0.9613], ["O", 0.5247, 0.5411, 0.6444], ["Ga", 0.3581, 0.455, 0.8888], ["O", 0.0606, 0.023, 0.742], ["O", 0.5233, 0.5133, 0.8649], ["O", 0.8668, 0.3742, 0.6934], ["Sn", 0.8419, 0.9943, 0.894], ["O", 0.8015, 0.1823, 0.6393], ["O", 0.014, 0.5989, 0.7578], ["Sn", 0.039, 0.4964, 0.7221], ["O", 0.0705, 0.66, 0.8139], ["O", 0.2087, 0.1905, 0.6964], ["Ga", 0.1778, 0.6679, 0.6628], ["Sn", 0.3248, 0.3043, 0.8299], ["O", 0.6538, 0.3651, 0.7564], ["O", 0.3394, 0.3002, 0.9114], ["Sn", 0.6838, 0.6488, 0.8902], ["Sn", 0.6913, 0.2733, 0.7194], ["O", 0.4964, 0.2782, 0.8458], ["O", 0.0443, 0.911, 0.6877], ["O", 0.3524, 0.9191, 0.8006], ["O", 0.0312, 0.0212, 0.9573], ["O", 0.5105, 0.4873, 0.961], ["Sn", 0.0669, 0.0855, 0.6662], ["O", 0.9693, 0.3723, 0.8001], ["O", 0.3109, 0.1457, 0.6435], ["O", 0.495, 0.4589, 0.8085], ["O", 0.3347, 0.7593, 0.7568], ["O", 0.9854, 0.4907, 0.9602], ["Sn", 0.0209, 0.3935, 0.8923], ["Sn", 0.9236, 0.7175, 0.8247], ["O", 0.6232, 0.3283, 0.6431], ["O", 0.4384, 0.519, 0.6955], ["O", 0.7829, 0.6138, 0.6983], ["O", 0.1945, 0.3262, 0.9634], ["Sn", 0.5038, 0.3371, 0.9371], ["Sn", 0.0137, 0.8549, 0.935], ["O", 0.7114, 0.8235, 0.8686], ["O", 0.8399, 0.362, 0.9098], ["O", 0.8287, 0.6344, 0.6441]]}, "structure_after_r2scan": {"lattice_angstrom": [[9.567, 5.524, 0.0], [-9.567, 5.524, 0.0], [0.0, 0.0, 46.507]], "sites_fractional": [["Ga", 0.0008, 0.4992, 0.6033], ["Ga", 0.16, 0.8285, 0.6053], ["Ga", 0.9928, 0.9939, 0.6003], ["Ga", 0.1582, 0.3239, 0.6041], ["Ga", 0.33, 0.6632, 0.6022], ["Ga", 0.328, 0.1634, 0.604], ["Ga", 0.5001, 0.5022, 0.6051], ["Ga", 0.6638, 0.8318, 0.6041], ["Ga", 0.4958, 0.9971, 0.6033], ["Ga", 0.6615, 0.3319, 0.6031], ["Ga", 0.8346, 0.6657, 0.6041], ["Ga", 0.8265, 0.1667, 0.5999], ["N", 0.1652, 0.6656, 0.5893], ["N", 0.3279, 0.9954, 0.5905], ["N", 0.1629, 0.1626, 0.5892], ["N", 0.3288, 0.4934, 0.591], ["N", 0.4973, 0.8309, 0.5896], ["N", 0.4946, 0.3338, 0.5901], ["N", 0.6671, 0.6674, 0.5903], ["N", 0.8253, 0.9983, 0.5887], ["N", 0.6583, 0.1657, 0.5884], ["N", 0.8317, 0.496, 0.5901], ["N", 0.9977, 0.8281, 0.5887], ["N", 0.9978, 0.3318, 0.5889], ["Ga", 0.1664, 0.6671, 0.5476], ["Ga", 0.3321, 0.9989, 0.5482], ["Ga", 0.167, 0.1667, 0.5474], ["Ga", 0.333, 0.4986, 0.5482], ["Ga", 0.5001, 0.8336, 0.5476], ["Ga", 0.499, 0.3336, 0.548], ["Ga", 0.6671, 0.667, 0.5481], ["Ga", 0.8316, 0.9992, 0.547], ["Ga", 0.6648, 0.1667, 0.547], ["Ga", 0.8332, 0.4994, 0.5479], ["Ga", 0.0001, 0.8317, 0.5473], ["Ga", 0.0005, 0.3339, 0.5472], ["N", 0.0, 0.5, 0.5337], ["N", 0.1667, 0.8333, 0.5337], ["N", 0.0, 0.0, 0.5337], ["N", 0.1667, 0.3333, 0.5337], ["N", 0.3333, 0.6667, 0.5337], ["N", 0.3333, 0.1667, 0.5337], ["N", 0.5, 0.5, 0.5337], ["N", 0.6667, 0.8333, 0.5337], ["N", 0.5, 0.0, 0.5337], ["N", 0.6667, 0.3333, 0.5337], ["N", 0.8333, 0.6667, 0.5337], ["N", 0.8333, 0.1667, 0.5337], ["Ga", 0.0, 0.5, 0.4916], ["Ga", 0.1667, 0.8333, 0.4916], ["Ga", 0.0, 0.0, 0.4916], ["Ga", 0.1667, 0.3333, 0.4916], ["Ga", 0.3333, 0.6667, 0.4916], ["Ga", 0.3333, 0.1667, 0.4916], ["Ga", 0.5, 0.5, 0.4916], ["Ga", 0.6667, 0.8333, 0.4916], ["Ga", 0.5, 0.0, 0.4916], ["Ga", 0.6667, 0.3333, 0.4916], ["Ga", 0.8333, 0.6667, 0.4916], ["Ga", 0.8333, 0.1667, 0.4916], ["N", 0.1667, 0.6667, 0.4778], ["N", 0.3333, 1.0, 0.4778], ["N", 0.1667, 0.1667, 0.4778], ["N", 0.3333, 0.5, 0.4778], ["N", 0.5, 0.8333, 0.4778], ["N", 0.5, 0.3333, 0.4778], ["N", 0.6667, 0.6667, 0.4778], ["N", 0.8333, 1.0, 0.4778], ["N", 0.6667, 0.1667, 0.4778], ["N", 0.8333, 0.5, 0.4778], ["N", 0.0, 0.8333, 0.4778], ["N", 1.0, 0.3333, 0.4778], ["Ga", 0.1667, 0.6667, 0.4358], ["Ga", 0.3333, 1.0, 0.4358], ["Ga", 0.1667, 0.1667, 0.4358], ["Ga", 0.3333, 0.5, 0.4358], ["Ga", 0.5, 0.8333, 0.4358], ["Ga", 0.5, 0.3333, 0.4358], ["Ga", 0.6667, 0.6667, 0.4358], ["Ga", 0.8333, 1.0, 0.4358], ["Ga", 0.6667, 0.1667, 0.4358], ["Ga", 0.8333, 0.5, 0.4358], ["Ga", 0.0, 0.8333, 0.4358], ["Ga", 1.0, 0.3333, 0.4358], ["N", 0.0, 0.5, 0.422], ["N", 0.1667, 0.8333, 0.422], ["N", 0.0, 0.0, 0.422], ["N", 0.1667, 0.3333, 0.422], ["N", 0.3333, 0.6667, 0.422], ["N", 0.3333, 0.1667, 0.422], ["N", 0.5, 0.5, 0.422], ["N", 0.6667, 0.8333, 0.422], ["N", 0.5, 0.0, 0.422], ["N", 0.6667, 0.3333, 0.422], ["N", 0.8333, 0.6667, 0.422], ["N", 0.8333, 0.1667, 0.422], ["Ga", 0.0, 0.5, 0.3799], ["Ga", 0.1667, 0.8333, 0.3799], ["Ga", 0.0, 0.0, 0.3799], ["Ga", 0.1667, 0.3333, 0.3799], ["Ga", 0.3333, 0.6667, 0.3799], ["Ga", 0.3333, 0.1667, 0.3799], ["Ga", 0.5, 0.5, 0.3799], ["Ga", 0.6667, 0.8333, 0.3799], ["Ga", 0.5, 0.0, 0.3799], ["Ga", 0.6667, 0.3333, 0.3799], ["Ga", 0.8333, 0.6667, 0.3799], ["Ga", 0.8333, 0.1667, 0.3799], ["N", 0.1667, 0.6667, 0.3662], ["N", 0.3333, 1.0, 0.3662], ["N", 0.1667, 0.1667, 0.3662], ["N", 0.3333, 0.5, 0.3662], ["N", 0.5, 0.8333, 0.3662], ["N", 0.5, 0.3333, 0.3662], ["N", 0.6667, 0.6667, 0.3662], ["N", 0.8333, 1.0, 0.3662], ["N", 0.6667, 0.1667, 0.3662], ["N", 0.8333, 0.5, 0.3662], ["N", 0.0, 0.8333, 0.3662], ["N", 1.0, 0.3333, 0.3662], ["H", 0.3333, 1.0, 0.3442], ["H", 0.1667, 0.1667, 0.3442], ["H", 0.3333, 0.5, 0.3442], ["H", 0.5, 0.8333, 0.3442], ["H", 0.6667, 0.6667, 0.3442], ["H", 0.6667, 0.1667, 0.3442], ["H", 0.8333, 0.5, 0.3442], ["H", 0.0, 0.8333, 0.3442], ["H", 1.0, 0.3333, 0.3442], ["Ga", 0.0035, 0.5021, 0.9988], ["Ga", 0.1706, 0.8356, 0.0009], ["Ga", 0.0078, 0.0081, 0.9983], ["Ga", 0.171, 0.3355, 0.0011], ["Ga", 0.3328, 0.6671, 0.0015], ["Ga", 0.338, 0.1685, 0.0005], ["Ga", 0.5024, 0.5011, 0.9996], ["Ga", 0.6677, 0.835, 0.9983], ["Ga", 0.5073, 0.0023, 0.0015], ["Ga", 0.6721, 0.3375, 0.0011], ["Ga", 0.8387, 0.673, 0.0005], ["Ga", 0.8373, 0.1702, 0.9993], ["N", 0.1662, 0.6682, 0.0143], ["N", 0.3392, 0.0022, 0.0139], ["N", 0.1721, 0.1677, 0.0141], ["N", 0.3379, 0.5029, 0.0144], ["N", 0.5033, 0.835, 0.0143], ["N", 0.5041, 0.3346, 0.0139], ["N", 0.6704, 0.6701, 0.0131], ["N", 0.8375, 0.0016, 0.0122], ["N", 0.6716, 0.171, 0.0141], ["N", 0.8368, 0.5046, 0.0137], ["N", 0.005, 0.8406, 0.0134], ["N", 0.0032, 0.3358, 0.0136], ["Ga", 0.1661, 0.6664, 0.0559], ["Ga", 0.3342, 0.0004, 0.0559], ["Ga", 0.167, 0.1663, 0.0559], ["Ga", 0.3341, 0.5003, 0.0559], ["Ga", 0.5008, 0.8334, 0.0559], ["Ga", 0.5005, 0.3337, 0.0558], ["Ga", 0.667, 0.6673, 0.0552], ["Ga", 0.8339, 0.9999, 0.0548], ["Ga", 0.6676, 0.1674, 0.056], ["Ga", 0.8342, 0.5009, 0.0557], ["Ga", 0.0006, 0.8348, 0.0556], ["Ga", 0.0003, 0.3338, 0.0555], ["N", 0.0, 0.5, 0.0696], ["N", 0.1667, 0.8333, 0.0696], ["N", 0.0, 0.0, 0.0696], ["N", 0.1667, 0.3333, 0.0696], ["N", 0.3333, 0.6667, 0.0696], ["N", 0.3333, 0.1667, 0.0696], ["N", 0.5, 0.5, 0.0696], ["N", 0.6667, 0.8333, 0.0696], ["N", 0.5, 0.0, 0.0696], ["N", 0.6667, 0.3333, 0.0696], ["N", 0.8333, 0.6667, 0.0696], ["N", 0.8333, 0.1667, 0.0696], ["Ga", 0.0, 0.5, 0.1117], ["Ga", 0.1667, 0.8333, 0.1117], ["Ga", 0.0, 0.0, 0.1117], ["Ga", 0.1667, 0.3333, 0.1117], ["Ga", 0.3333, 0.6667, 0.1117], ["Ga", 0.3333, 0.1667, 0.1117], ["Ga", 0.5, 0.5, 0.1117], ["Ga", 0.6667, 0.8333, 0.1117], ["Ga", 0.5, 0.0, 0.1117], ["Ga", 0.6667, 0.3333, 0.1117], ["Ga", 0.8333, 0.6667, 0.1117], ["Ga", 0.8333, 0.1667, 0.1117], ["N", 0.1667, 0.6667, 0.1255], ["N", 0.3333, 1.0, 0.1255], ["N", 0.1667, 0.1667, 0.1255], ["N", 0.3333, 0.5, 0.1255], ["N", 0.5, 0.8333, 0.1255], ["N", 0.5, 0.3333, 0.1255], ["N", 0.6667, 0.6667, 0.1255], ["N", 0.8333, 1.0, 0.1255], ["N", 0.6667, 0.1667, 0.1255], ["N", 0.8333, 0.5, 0.1255], ["N", 0.0, 0.8333, 0.1255], ["N", 1.0, 0.3333, 0.1255], ["Ga", 0.1667, 0.6667, 0.1675], ["Ga", 0.3333, 1.0, 0.1675], ["Ga", 0.1667, 0.1667, 0.1675], ["Ga", 0.3333, 0.5, 0.1675], ["Ga", 0.5, 0.8333, 0.1675], ["Ga", 0.5, 0.3333, 0.1675], ["Ga", 0.6667, 0.6667, 0.1675], ["Ga", 0.8333, 1.0, 0.1675], ["Ga", 0.6667, 0.1667, 0.1675], ["Ga", 0.8333, 0.5, 0.1675], ["Ga", 0.0, 0.8333, 0.1675], ["Ga", 1.0, 0.3333, 0.1675], ["N", 0.0, 0.5, 0.1813], ["N", 0.1667, 0.8333, 0.1813], ["N", 0.0, 0.0, 0.1813], ["N", 0.1667, 0.3333, 0.1813], ["N", 0.3333, 0.6667, 0.1813], ["N", 0.3333, 0.1667, 0.1813], ["N", 0.5, 0.5, 0.1813], ["N", 0.6667, 0.8333, 0.1813], ["N", 0.5, 0.0, 0.1813], ["N", 0.6667, 0.3333, 0.1813], ["N", 0.8333, 0.6667, 0.1813], ["N", 0.8333, 0.1667, 0.1813], ["Ga", 0.0, 0.5, 0.2234], ["Ga", 0.1667, 0.8333, 0.2234], ["Ga", 0.0, 0.0, 0.2234], ["Ga", 0.1667, 0.3333, 0.2234], ["Ga", 0.3333, 0.6667, 0.2234], ["Ga", 0.3333, 0.1667, 0.2234], ["Ga", 0.5, 0.5, 0.2234], ["Ga", 0.6667, 0.8333, 0.2234], ["Ga", 0.5, 0.0, 0.2234], ["Ga", 0.6667, 0.3333, 0.2234], ["Ga", 0.8333, 0.6667, 0.2234], ["Ga", 0.8333, 0.1667, 0.2234], ["N", 0.1667, 0.6667, 0.2371], ["N", 0.3333, 1.0, 0.2371], ["N", 0.1667, 0.1667, 0.2371], ["N", 0.3333, 0.5, 0.2371], ["N", 0.5, 0.8333, 0.2371], ["N", 0.5, 0.3333, 0.2371], ["N", 0.6667, 0.6667, 0.2371], ["N", 0.8333, 1.0, 0.2371], ["N", 0.6667, 0.1667, 0.2371], ["N", 0.8333, 0.5, 0.2371], ["N", 0.0, 0.8333, 0.2371], ["N", 1.0, 0.3333, 0.2371], ["H", 0.3333, 1.0, 0.2591], ["H", 0.1667, 0.1667, 0.2591], ["H", 0.3333, 0.5, 0.2591], ["H", 0.5, 0.8333, 0.2591], ["H", 0.6667, 0.6667, 0.2591], ["H", 0.6667, 0.1667, 0.2591], ["H", 0.8333, 0.5, 0.2591], ["H", 0.0, 0.8333, 0.2591], ["H", 1.0, 0.3333, 0.2591], ["Sn", 0.6585, 0.502, 0.6684], ["O", 0.8662, 0.3329, 0.7457], ["O", 0.497, 0.5676, 0.7556], ["O", 0.2048, 0.4392, 0.9097], ["Sn", 0.4757, 0.1564, 0.6653], ["O", 0.5866, 0.948, 0.8435], ["O", 0.0559, 0.8469, 0.8585], ["O", 0.8301, 0.1657, 0.9602], ["O", 0.686, 0.5039, 0.9153], ["O", 0.5018, 0.639, 0.9066], ["O", 0.366, 0.9493, 0.8631], ["Ga", 0.184, 0.0104, 0.7154], ["O", 0.2468, 0.3664, 0.8581], ["O", 0.5281, 0.1724, 0.9168], ["Sn", 0.1435, 0.2284, 0.9289], ["O", 0.6834, 0.0335, 0.9025], ["Ga", 0.9557, 0.7325, 0.6753], ["O", 0.1079, 0.2725, 0.6429], ["Sn", 0.4702, 0.687, 0.6719], ["O", 0.5233, 0.0114, 0.9607], ["O", 0.5109, 0.013, 0.6432], ["O", 0.0659, 0.0549, 0.9008], ["O", 0.1382, 0.2233, 0.8043], ["Ga", 0.6418, 0.4749, 0.8376], ["O", 0.2775, 0.5672, 0.8115], ["Sn", 0.4733, 0.7392, 0.9386], ["O", 0.949, 0.0651, 0.8516], ["O", 0.0594, 0.655, 0.6942], ["O", 0.1351, 0.6031, 0.8693], ["O", 0.6849, 0.3454, 0.9592], ["Sn", 0.1845, 0.7958, 0.777], ["O", 0.899, 0.1144, 0.6826], ["Sn", 0.1707, 0.0969, 0.7774], ["O", 0.5623, 0.3255, 0.6966], ["Sn", 0.4998, 0.3971, 0.7679], ["Sn", 0.3745, 0.6227, 0.7744], ["O", 0.3139, 0.72, 0.6939], ["O", 0.5733, 0.8688, 0.6971], ["O", 0.8029, 0.7872, 0.8107], ["Sn", 0.2691, 0.3845, 0.7162], ["O", 0.0875, 0.8959, 0.7949], ["O", 0.9558, 0.9573, 0.6379], ["O", 0.1199, 0.4116, 0.6949], ["Sn", 0.4263, 0.0909, 0.8291], ["O", 0.6086, 0.1656, 0.8066], ["O", 0.3687, 0.1988, 0.7938], ["Sn", 0.8553, 0.4389, 0.7793], ["O", 0.8389, 0.8292, 0.9136], ["O", 0.7909, 0.5249, 0.8079], ["O", 0.2429, 0.9153, 0.7415], ["Sn", 0.9671, 0.3154, 0.6646], ["O", 0.3985, 0.8413, 0.9108], ["Ga", 0.0984, 0.0322, 0.8631], ["O", 0.3141, 0.6725, 0.9628], ["O", 0.9922, 0.3545, 0.8513], ["Sn", 0.1783, 0.7928, 0.8829], ["O", 0.6498, 0.8297, 0.9589], ["Sn", 0.9622, 0.2118, 0.8206], ["Sn", 0.6926, 0.0166, 0.6669], ["Sn", 0.7024, 0.8753, 0.8257], ["O", 0.0072, 0.6937, 0.9117], ["O", 0.6248, 0.1276, 0.6899], ["O", 0.9622, 0.2048, 0.9089], ["O", 0.0361, 0.4958, 0.6427], ["Sn", 0.3632, 0.001, 0.9389], ["O", 0.795, 0.0574, 0.8019], ["Sn", 0.5638, 0.9948, 0.7848], ["O", 0.2137, 0.9509, 0.9095], ["O", 0.2523, 0.1094, 0.8418], ["O", 0.132, 0.7905, 0.6443], ["O", 0.2082, 0.4885, 0.7453], ["Sn", 0.8614, 0.5272, 0.9369], ["O", 0.5574, 0.8118, 0.7921], ["Sn", 0.4089, 0.8988, 0.7178], ["O", 0.3249, 0.6585, 0.6422], ["Sn", 0.7027, 0.1799, 0.9344], ["O", 0.3493, 0.0231, 0.696], ["O", 0.7977, 0.6126, 0.858], ["O", 0.6387, 0.8373, 0.6446], ["O", 0.5647, 0.0562, 0.744], ["O", 0.3657, 0.1683, 0.9602], ["O", 0.8762, 0.6917, 0.9607], ["Ga", 0.5184, 0.9384, 0.8792], ["O", 0.3174, 0.2867, 0.7479], ["Ga", 0.113, 0.5302, 0.8286], ["O", 0.1842, 0.8685, 0.9613], ["O", 0.5266, 0.5436, 0.645], ["Ga", 0.3669, 0.4632, 0.8886], ["O", 0.0714, 0.034, 0.7424], ["O", 0.5327, 0.5205, 0.8647], ["O", 0.8678, 0.3805, 0.6936], ["Sn", 0.8513, 0.0041, 0.8939], ["O", 0.8031, 0.1842, 0.6391], ["O", 0.0221, 0.6071, 0.758], ["Sn", 0.0432, 0.505, 0.7219], ["O", 0.0814, 0.6731, 0.8142], ["O", 0.2118, 0.1973, 0.6965], ["Ga", 0.1784, 0.6713, 0.6626], ["Sn", 0.3394, 0.3139, 0.83], ["O", 0.6622, 0.3769, 0.7559], ["O", 0.3471, 0.3087, 0.9113], ["Sn", 0.6922, 0.6586, 0.8901], ["Sn", 0.6942, 0.2761, 0.7196], ["O", 0.5114, 0.288, 0.8455], ["O", 0.0465, 0.9185, 0.6881], ["O", 0.3624, 0.9309, 0.8002], ["O", 0.0378, 0.0273, 0.9572], ["O", 0.5126, 0.493, 0.9608], ["Sn", 0.0685, 0.0925, 0.6664], ["O", 0.9803, 0.3853, 0.8003], ["O", 0.3146, 0.1513, 0.6437], ["O", 0.5071, 0.4687, 0.8084], ["O", 0.3496, 0.7741, 0.7569], ["O", 0.9929, 0.5001, 0.9599], ["Sn", 0.0281, 0.4037, 0.8928], ["Sn", 0.9345, 0.731, 0.8246], ["O", 0.6281, 0.3328, 0.6429], ["O", 0.4384, 0.5284, 0.6968], ["O", 0.788, 0.6288, 0.6971], ["O", 0.1927, 0.3341, 0.9632], ["Sn", 0.5109, 0.3448, 0.9372], ["Sn", 0.0202, 0.8604, 0.9357], ["O", 0.719, 0.8337, 0.8683], ["O", 0.8459, 0.3698, 0.9096], ["O", 0.8326, 0.6379, 0.6431]]}, "definitions": "The barrier for holes is the channel's valence edge less the insulator's, and that for electrons is the insulator's conduction edge less the channel's. By our own rule, the glass's valence edge passes over one filled level for every 20 anions, which in oxides usually puts it 0.2 to 0.7 eV under the highest, and with nitrogen can put it further. Its conduction edge passes over up to as many empty levels that are spread over fewer than ten atoms.", "notes_on_the_results": {"known_limit": "Against 12 measured cases on GaN and SiC, ten of this method's conduction edges were within about 0.8 eV, as often high as low. MgO's was about 3 eV too low, and that of an oxide of Al and Ti 1.5 eV too high. So a change in the barrier for electrons between insulators was no better than predicting none. "}, "run_times": ["r²SCAN and HSE06 on the channel's crystal (4 atoms): 11 s on 16 vCPUs (Intel Xeon).", "melt, quench and vibrations of the glass with PET-MAD, 6 runs (116 atoms): 1,945 to 2,359 s each on 4 vCPUs (AMD EPYC, Intel Xeon).", "r²SCAN relaxation of the glass in the DFT code, 6 runs (116 atoms): 123 to 520 s each on 16 vCPUs (AMD EPYC, Intel Xeon).", "levels of the glass in the DFT code, once with HSE06 and twice with dielectric-dependent PBE0, 6 runs (116 atoms): 634 to 884 s each on 16 vCPUs (Intel Xeon).", "melt and quench of the insulator on the channel with PET-MAD, 10 runs (293 atoms): 682 to 1,850 s each on 16 vCPUs (AMD EPYC, Intel Xeon).", "r²SCAN relaxation of the stack in the DFT code, 10 runs (383 atoms): 362 to 618 s each on 16 vCPUs (AMD EPYC, Intel Xeon)."]}